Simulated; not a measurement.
{"formula": "LaMg11Pd", "space_group": "C2/m", "property": "Bader charges", "method": {"name": "r²SCAN, with Bader's analysis of the density", "program": "our DFT code", "known_error": "In our tests on over 100 crystals, our DFT code's and VASP's mean charges of an element differed by 0.01 e in the median, and by about 0.3 e at most, in perchlorates, where our DFT code's match a calculation with all the electrons."}, "notes": ["A Bader charge is not an oxidation state: in a salt it's usually smaller, and in an alloy it also counts how the atoms share the space.", "Our own script averages the atoms' charges, and gives any maximum of the density on a bond between two like atoms of a non-metal or metalloid to those atoms.", "Electrons between the atoms, as in an electride, count as an atom's unless the density has a maximum there."], "caution": "Some of these results are doubtful; see the notes after them.", "structure": {"cell": {"a": 5.679, "b": 14.441, "c": 7.689, "beta": 110.2}, "sites": [["La", "2a", 0, 0, 0], ["Mg", "2c", 0, 0, 0.5], ["Mg", "4e", 0.25, 0.25, 0], ["Mg", "8j", 0.0973, 0.3965, 0.224], ["Mg", "8j", 0.1883, 0.1701, 0.3609], ["Pd", "2d", 0, 0.5, 0.5]], "relaxed_in": "r²SCAN", "starting_structure": "a calculated one from the Alexandria database"}, "values": {"mean_charges_e": {"La": 1.1, "Mg": null, "Pd": -5.89}, "mean_basin_volumes_Å3": {"La": 29.3, "Mg": 15.1, "Pd": 69.5}, "electrons_outside_the_atoms_per_formula_unit": null}, "ground_state": {"method": "r²SCAN", "program": "our DFT code", "energy_above_hull_meV_per_atom": 14, "magnetic_order": "none"}, "notes_on_the_results": {"notes": ["The density has maxima away from the nuclei, whose 3.23 electrons per formula unit belong to no atom.", "Some are so faint that a small change of the density could remove them. Mg has +0.73 e with them and about +0.44 without, so its charge is not settled.", "The basins leave out 11% of the cell, where the density is under 0.001 electrons per bohr³ or belongs to no atom."]}, "run_times": {"this_property": ["Our DFT code, r²SCAN single point with Bader charges (13 atoms, 375 k-points): 40 s on 16 vCPUs (AMD EPYC)."]}}